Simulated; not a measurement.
{"formula": "MgZnSe2", "space_group": "P3m1", "property": "spin–orbit splittings at the band edges", "method": {"name": "r²SCAN with spin–orbit coupling", "program": "dft", "known_error": "In our tests on 11 semiconductors with no atom heavier than tellurium, r²SCAN's split-off energies were typically 5% under the measured ones (in Carrier and Wei, arXiv:cond-mat/0403409), while its gaps are usually too narrow, and its spin splittings have had only one test against measurement (Sakano et al., arXiv:1205.3005)."}, "notes": ["The bands, and so the gap, were made self-consistent with spin–orbit coupling, with no atom moved.", "The remaining notes are on the crystal's structure and ground state.", "The gap in r²SCAN+rVV10 is typically 20 to 30% too narrow, by our tests."], "caution": "The crystal's structure or ground state is in some doubt; see the notes after the results.", "values": {"r²SCAN_gap_without_the_coupling_eV": 2.28, "r²SCAN_gap_with_the_coupling_eV": 2.16, "valence_top_at": "Γ", "conduction_bottom_at": "Γ", "valence_split_off_energy_eV": 0.37, "valence_spin_splitting_meV": 0, "valence_spin_splitting_coefficient_α_eV_Å": "under 0.05", "conduction_spin_splitting_meV": 0, "conduction_spin_splitting_coefficient_α_eV_Å": "under 0.05"}, "structure": {"cell": {"a": 4.086, "c": 6.706}, "sites": [["Mg", "1a", 0, 0, 0], ["Zn", "1b", "1/3", "2/3", 0.4989], ["Se", "1a", 0, 0, 0.6157], ["Se", "1b", "1/3", "2/3", 0.1341]], "relaxed_in": "r²SCAN+rVV10", "starting_structure": "a calculated one from the Open Quantum Materials Database"}, "ground_state": {"method": "r²SCAN+rVV10", "program": "dft", "energy_above_hull_meV_per_atom": 33, "magnetic_order": "none"}, "notes_on_the_results": {"notes": ["Without the coupling, the valence edge at Γ has three levels within 86 meV. With it, the second pair of levels there lies 52 meV lower than the first, and the third 401 meV lower. That fits one threefold level which the crystal field has split, with a split-off energy of 368 meV, though the levels' orbitals weren't examined.", "Without the coupling, the conduction edge isn't a threefold level that lies clear of the other bands, so it gets no split-off energy.", "Spins at the valence edge: the band's two branches lie within 1 meV of each other. Near Γ they have no splitting that is linear in k, or one with a coefficient under 0.05 eV Å.", "Spins at the conduction edge: the band's two branches lie within 1 meV of each other. Near Γ they have no splitting that is linear in k, or one with a coefficient under 0.05 eV Å.", "The remaining notes are on the crystal's structure and ground state.", "Another structure of this formula, one from Alexandria in space group Pna2_1, lies 9 meV per atom below the crystal."]}, "run_times": {"this_property": ["r²SCAN single point, 2 runs (4 atoms): 5 s (450 k-points) and 6 s (144 k-points) on 4 vCPUs (AMD EPYC).", "r²SCAN single point with band energies, 2 runs (4 atoms, 144 k-points): 4 s (bands at 4 k-points) and 6 s (bands at 82 k-points) on 4 vCPUs (AMD EPYC).", "r²SCAN+SOC single point with band energies (4 atoms, 144 k-points, with a search for the band edges over many further k-points): 10 s on 16 vCPUs (AMD EPYC).", "Together these used 4.1 vCPU-minutes."]}}